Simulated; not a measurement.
{"formula": "LiBaPuBr6", "space_group": "P-31c", "property": "relaxed structure and formation energy", "method": {"name": "r²SCAN+U (U = 1 eV on Pu)", "program": "dft", "known_error": "On 18 oxides and halides of Np and Pu in our tests, each left out of the fit of its elements' energies, it missed measured formation enthalpies by 0.04 eV per atom on average, but, partly against estimated enthalpies, it put some halides 0.05 to 0.27 too low."}, "notes": ["A learned potential took the relaxation's first steps, and DFT finished it. No distortion of lower symmetry was looked for, except any that an order of spins or orbitals brings, so the crystal may be unstable against one.", "The values with spin–orbit coupling rest on a further run, with no atom moved and the spins started along c. All the others leave it out.", "The hull is built from a list of measured and predicted phases of these elements, in the same method. Most of those were relaxed by a learned potential and then loosely by DFT, which in a few left the potential's cell as it was.", "The energies of the metals with a U, and of O₂, F₂ and Cl₂, each have a shift that is fitted to measured formation enthalpies.", "The density takes Pu's mass number as 244.", "The formation energy is relative to bcc Li, bcc Ba, Pu's fitted energy and solid Br₂.", "Our list of phases has no other structure of this formula, so none was compared.", "The moments on plutonium are the spins alone, without the orbital moment, which opposes the spin and is usually as large or larger. The real moments on plutonium, and their order, may be quite different, or they may vanish. With five 5f electrons plutonium's real moment is about 1 μB at most, and with six it is zero, so a larger spin here doesn't mean a larger real moment.", "Plutonium has no stable isotope, so this crystal is radioactive.", "The formation energy isn't corrected for spin–orbit coupling.", "In our tests on NpO₂ and PuO₂, the gap in r²SCAN+U was 0.9 to 1.4 eV too narrow (against the measured gaps in McCleskey et al., J. Appl. Phys. 113, 013515, 2013).", "With spin–orbit coupling a gap in r²SCAN+U is usually too narrow, so it needn't be nearer the real one than the gap without.", "r²SCAN+U can choose the wrong magnetic order, or give one to a crystal that really has none."], "caution": "Some of these results are doubtful; see the notes after them.", "values": {"formation_energy_eV_per_atom": -2.085, "energy_above_hull_meV_per_atom": 33, "band_gap_eV": 2.01, "gap_is_direct": true, "least_direct_gap_eV": 2.01, "density_g_per_cm3": 4.5, "volume_Å3_per_atom": 35.59, "magnetic_order": "ferromagnetic", "kind_of_order_is_decided_in_this_method": false, "net_moment_μB_per_formula_unit": 5.0, "band_gap_with_spin_orbit_eV": 1.86, "dimensions_of_bonding": 3, "is_polar": false, "nearest_neighbours_Å": {"Li–Br": 2.78, "Pu–Br": 2.89, "Ba–Br": 3.24}, "neighbours": {"Li": "6 Br at 2.78 Å [LiBr₆ octahedron, angles 86 to 95°]", "Ba": "6 Br at 3.24 Å [BaBr₆ octahedron]", "Pu": "6 Br at 2.89 Å [PuBr₆ octahedron, angles 82 to 95°]", "Br": "1 Li at 2.78 Å, 1 Pu at 2.89 Å and 1 Ba at 3.24 Å"}, "lowest_mixture_of_other_formulas": [{"formula": "PuBr3", "space_group": "C2/m", "share_of_atoms": 0.444, "formation_energy_eV_per_atom": -1.983, "structure_is_from": "the Materials Project"}, {"formula": "BaBr2", "space_group": "Pnma", "share_of_atoms": 0.333, "formation_energy_eV_per_atom": -2.547, "structure_is_from": "the Materials Project"}, {"formula": "LiBr", "space_group": "P6_3mc", "share_of_atoms": 0.222, "formation_energy_eV_per_atom": -1.743, "structure_is_from": "the Materials Project"}], "energy_above_that_mixture_meV_per_atom": 33}, "structure": {"cell": {"a": 7.278, "c": 13.966}, "sites": [["Li", "2c", "1/3", "2/3", 0.25], ["Ba", "2b", 0, 0, 0], ["Pu", "2d", "2/3", "1/3", 0.25], ["Br", "12i", 0.0117, 0.3678, 0.1347]], "relaxed_in": "r²SCAN+U (U = 1 eV on Pu)", "before_relaxation": {"source": "a calculated one from the Alexandria database", "space_group": "P-31c", "cell": {"a": 7.334, "c": 14.05}, "sites": [["Li", "2c", "1/3", "2/3", 0.25], ["Ba", "2b", 0, 0, 0], ["Pu", "2d", "2/3", "1/3", 0.25], ["Br", "12i", 0.0095, 0.3667, 0.1362]]}}, "notes_on_the_results": {"notes": ["Through its 6 Br, Li shares edges with 3 Pu, and corners with 6 Ba. Through its 6 Br, Ba shares corners with 6 Li and 6 Pu. Through its 6 Br, Pu shares edges with 3 Li, and corners with 6 Ba.", "The LiBr in the mixture lies 7 meV per atom below its usual form, which is in space group Fm-3m (COD 9008664).", "The magnetic order is undecided, since the lowest states are too close to rank with confidence. The spins lie 7.3 Å or more apart and hardly couple, so they would be paramagnetic at all but the lowest temperatures.", "An order of the f orbitals strains the crystal by up to 0.4% and shifts atoms by up to 0.01 Å, which is averaged out in the structure that is given.", "Occupations of the f shells' natural orbitals, out of 1 for each spin, with U = 1 eV on Pu: Pu, majority 1.00 × 3, 0.99 × 2, 0.07 × 2 and minority 0.04 × 2, 0.03, 0.01 × 3, 0.00. These 5f orbitals are found without spin–orbit coupling, which would mix them, so the real states are combinations of them.", "The electrons with a U may settle in several states, and this is the lowest that a search found in this cell. The orbitals with a U have less symmetry than the starting structure, and the atoms were free to follow.", "The band gap is direct, at M. Both edges of the gap belong to the majority spin. The valence bands are as high at L, to within 0.01 eV."]}, "run_times": {"relaxation_and_ground_state": ["The learned potential PET-OMat, first guess at the structure, which DFT may not use (18 atoms): 10 s on 4 vCPUs (AMD EPYC).", "r²SCAN+U single point, 13 runs (18 atoms, spin-polarised): from 35 s (8 k-points, light settings) to 13 min (32 k-points) on 4 vCPUs (Intel Xeon), summing to 41 min.", "r²SCAN+U single point, 9 runs (spin-polarised): from 14 s (36 atoms, 6 k-points, light settings) to 4.3 min (18 atoms, 32 k-points) on 16 vCPUs, summing to 12 min.", "r²SCAN+U search for the lowest filling of the orbitals, 3 runs (18 atoms, spin-polarised, light settings): from 36 s (4 k-points) to 9.2 min (2×2×2 k-mesh) on 4 vCPUs (Intel Xeon), summing to 17 min.", "r²SCAN+U single point, with its SCF unconverged, 2 runs (18 atoms, 32 k-points, spin-polarised): 17 to 18 min each on 4 vCPUs (Intel Xeon).", "r²SCAN+U relaxation, 5 runs (18 atoms, spin-polarised): from 1.8 min (16 k-points, 2 steps) to 6.3 min (32 k-points, 9 steps) on 16 vCPUs, summing to 21 min.", "r²SCAN+U single point with band energies, 3 runs (18 atoms, spin-polarised): from 26 s (12 k-points, bands at 15 k-points) to 2.2 min (60 k-points, bands at 55 k-points) on 16 vCPUs (Intel Xeon), summing to 3.8 min.", "r²SCAN+U+SOC single point with band energies, 2 runs (18 atoms, 12 k-points): 6.8 min (bands at 15 k-points) and 9.3 min (with a search for the band edges over many further k-points) on 16 vCPUs.", "Together these used 20 vCPU-hours."]}}